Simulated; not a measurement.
{"formula": "Ag2CdSiSe3S", "space_group": "Cm", "property": "point defect", "of": {"defect": "F on S's site"}, "method": {"name": "r²SCAN+rVV10 supercell at one k-point, searched from several starting structures in PBEsol, corrected for its size, and set against HSE06's band edges", "program": "VASP 6.6.1, with our DFT code for the band edges and the permittivity, and pydefect 0.10.1 for the correction", "known_error": "Twenty donors' levels were 0.15 eV from measured ones on average, but the seven deeper than 0.1 eV were 0.4 off and the worst 1.4; formation energies were 0.5 eV off for Schottky and Frenkel pairs, nearly all in halides, and a like calculation of neutral oxygen vacancies was 0.8 eV off."}, "notes": ["Charges from +1 to −1 were calculated, in a supercell of 48 atoms whose images lie 10.8 Å apart. There, at one mean-value k-point, away from Γ, VASP relaxed twelve defect structures with PBEsol, and then, with r²SCAN+rVV10, the best at each charge that the defect held. A relaxation stops, often at its first step in the second functional, once it is predicted to gain under 4 meV more in the first or 8 meV in the second, and that gain is counted. One that runs out of steps may have up to 50 meV left. The size correction (after Kumagai and Oba) uses a static permittivity of 8.9 to 10.6 by axis.", "F₂ is taken as no richer than at 1000 K and 1 bar, and all else is at 0 K.", "Only the nearest neighbours are listed, so longer bonds may be left out.", "The remaining notes are on the crystal's structure and ground state.", "r²SCAN+rVV10 puts Cu's and Ag's filled d levels too high, so such a compound's gap is typically 0.6 to 1.1 eV too narrow, and can close."], "caution": "Some of these results are doubtful; see the notes after them.", "structure": {"cell": {"a": 8.05, "b": 8.149, "c": 7.134, "beta": 123.69}, "sites": [["Ag", "4b", 0, 0.2303, 0], ["Cd", "2a", 0.5122, 0, 0.4839], ["Si", "2a", 1.0114, 0, 0.4836], ["Se", "2a", 0.6703, 0, 0.2408], ["Se", "4b", 0.1157, 0.2221, 0.7178], ["S", "2a", 0.1257, 0, 0.2758]], "relaxed_in": "r²SCAN+rVV10", "starting_structure": "a calculated one from the Open Quantum Materials Database"}, "values": {"host_band_gap_eV": 1.52, "stable_charges": [1, -1], "further_charges_may_be_stable": true, "transition_levels": [{"charges": "+1/-1", "above_valence_band_eV": 0.92, "below_conduction_band_eV": 0.59}], "formation_energy_with_fermi_level_at_valence_band_top_eV": {"+1": 0.54, "0": 1.52, "-1": 2.38}, "formation_energy_with_fermi_level_in_mid_gap_eV": 1.29, "growth_for_these_energies": {"favours_the_defect": "most", "chemical_potentials_from_elements_at_0_K_eV": {"F": -4.12, "S": -0.86}, "in_equilibrium_with": ["the phases into which the crystal would decompose, in its place", "elemental Ag", "solid SiS₂ from the Materials Project", "solid Ag₈SiSe₆ from Alexandria", "solid SiF₄ from the Materials Project", "solid SiSe₂ (structure by analogy)"]}, "capture_of_a_carrier": {"charge_before": -1, "captures": "hole", "zero_phonon_line_eV": 0.86, "relaxation_energy_eV": 0.26, "mean_phonon_energy_meV": 26, "huang_rhys_factor": null, "classical_barrier_to_nonradiative_capture_eV": 0.35, "emission_peak_if_radiative_eV": 0.6, "emission_width_at_300_K_eV": 0.28}}, "ground_state": {"method": "r²SCAN+rVV10", "program": "our DFT code", "energy_above_hull_meV_per_atom": 43, "magnetic_order": "none"}, "notes_on_the_results": {"notes": ["Aligned by the mean electrostatic potential, HSE06's valence-band top lies 0.39 eV below r²SCAN+rVV10's, and its conduction-band bottom 0.25 eV above r²SCAN+rVV10's, whose gap is 0.88 eV with the supercell's settings. Unless it is said below, a deep level stays put while those edges move, so its depth changes by that edge's shift.", "The level (+1/−1) takes more than one electron at once, but there the charge 0 lies 0.07 eV higher, so near that a negative U isn't shown.", "At a charge of +1, it has 1 Si at 1.61 Å, where S had 1 Si at 2.14 Å, 2 Ag at 2.49 Å and 1 Cd at 2.60 Å (of which 2 Ag are now 3.54 Å away and 1 Cd is now 3.65 Å away), and lies 0.6 Å off the site, and one Cd atom has moved 0.7 Å away from the defect's site. At a charge of −1, it has 1 Si at 1.61 Å, where S had 1 Si at 2.14 Å, 2 Ag at 2.49 Å and 1 Cd at 2.60 Å (of which 2 Ag are now 2.85 to 2.91 Å away and 1 Cd is now 3.00 Å away), and lies 0.9 Å off the site, and 2 Ag atoms have moved 1.2 to 1.3 Å off their sites.", "These energies put the crystal 43 meV per atom above its competing phases of other formulas, so it is taken as level with them, which narrows the chemical potentials' range or fixes them.", "At a charge of −1 the defect can capture a hole from the valence-band top, which frees 0.86 eV. The atoms then move, by 6.1 amu^½ Å in mass-weighted distance, and give 0.26 eV to phonons, so the emission peaks at 0.60 eV. Of that relaxation, 0.07 eV is the correction for the cell's size, mostly for the ions' polarisation beyond it. The motion and its forces are only those within the cell. By the forces that set off that motion, the phonons' mean energy is 26 meV, and so the Huang–Rhys factor is 9.9. That makes the band 0.19 eV wide at half its height in the cold, and 0.28 eV at 300 K. The two states' parabolas cross 0.35 eV up, which is the classical barrier to capture without light. Any error in HSE06's gap passes into these energies. This capture is at the level (0/−1), 0.86 eV above the valence-band top and 0.66 eV below the conduction-band bottom. That isn't among the levels above, since the state at a charge of 0 misses being stable by 0.07 eV where it comes nearest. In that state, with one unpaired electron and 48% of the atoms' spin on two Ag and one Cd, it has 1 Si at 1.63 Å, where S had 1 Si at 2.14 Å, 2 Ag at 2.49 Å and 1 Cd at 2.60 Å (of which 2 Ag are now 2.76 to 2.79 Å away and 1 Cd is now 3.21 Å away), and lies 0.8 Å off the site, and 2 Ag atoms have moved 1.3 Å off their sites. Stiff modes rule the phonons' mean energy, and far softer ones the atoms' motion, so that Huang–Rhys factor can't be trusted. In our tests in GaN, this method's emission peaks were 0.15 to 0.9 eV too low."]}, "run_times": {"this_property": ["Our DFT code, r²SCAN single point, 2 runs (8 atoms): 14 s (60 k-points) and 16 s (200 k-points) on 4 vCPUs.", "Our DFT code, r²SCAN single point with band energies, 3 runs (8 atoms): from 15 s (128 k-points, bands at 10 k-points) to 46 s (128 k-points, bands at 173 k-points) on 4 vCPUs, summing to 81 s.", "Our DFT code, HSE06 single point with band energies (8 atoms, 75 k-points, bands at 2 k-points): 1.7 min on 16 vCPUs (AMD EPYC).", "Our DFT code, r²SCAN DFPT Γ-point phonons, permittivity and Born charges with their ground state (8 atoms, 128 k-points, 432-point k-mesh for the density and further k-points of its own for the field's response): 2.0 min on 16 vCPUs (AMD EPYC).", "pydefect, finite-size charge corrections, 12 runs: 2 to 4 s each on 4 vCPUs (AMD EPYC), summing to 35 s.", "Its runs, timed or not, include those on the perfect crystal, and any on an element, but not those behind its hull of competing phases."]}}